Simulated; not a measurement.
{"formula": "CrP4", "space_group": "C2/c", "property": "relaxed structure and ground state", "method": {"name": "BEEF-vdW", "program": "VASP 6.6.1", "in_general": "The crystal is relaxed with density functional theory in VASP, a plane-wave PAW code, using BEEF-vdW, a nonlocal van der Waals functional that was trained on molecules, solids and surfaces, with spin. DFT starts from a learned potential's guess (PET-MAD or PET-OMat) where that lies near the starting structure, and from the starting structure too where the guess goes far. A few collinear magnetic orders are tried wherever a moment survives, and the relaxation keeps the starting symmetry unless such an order lowers it. All this is at 0 K, for perfectly ordered crystals, without zero-point energy, spin–orbit coupling or a Hubbard U. VASP gives the energies, forces and stresses, and our own optimiser moves the atoms and the cell, with the stress corrected for the finite cutoff."}, "structure": {"cell": {"a": 5.208, "b": 10.79, "c": 5.773, "beta": 110.62}, "sites": [["Cr", "4e", 0, 0.062, 0.25], ["P", "8f", 0.2266, 0.2793, 0.8098], ["P", "8f", 0.2275, 0.4116, 0.3223]], "relaxed_in": "BEEF-vdW", "starting_structure": "a calculated one from the Materials Project", "before_relaxation": {"space_group": "C2/c", "cell": {"a": 5.174, "b": 10.696, "c": 5.725, "beta": 110.62}, "sites": [["Cr", "4e", 0, 0.061, 0.25], ["P", "8f", 0.2263, 0.2801, 0.8097], ["P", "8f", 0.2274, 0.4114, 0.3226]]}}, "values": {"volume_Å3_per_atom": 15.18, "density_g_per_cm3": 3.85, "formation_energy_eV_per_atom": -0.26, "band_gap_eV": 0.0, "magnetic_order": "antiferromagnetic", "net_spin_moment_μB_per_formula_unit": 0.0, "largest_atomic_spin_moment_μB": 0.58}, "notes_on_the_results": {"notes": ["Relaxed CrP₄: space group C2/c, 10 atoms in the primitive cell, 15.18 Å³ per atom, 3.85 g/cm³", "Neighbours: Cr has 6 P (2 at 2.29, 2 at 2.33 and 2 at 2.39 Å) [CrP₆ octahedron, angles 84 to 95°]. P1 has 3 P (2 at 2.21 and 1 at 2.24 Å) and 1 Cr at 2.33 Å. P2 has 2 P at 2.22 and 2.24 Å and 2 Cr at 2.29 and 2.39 Å. The shortest Cr–Cr distance is 3.18 Å.", "Formation energy: −0.260 eV per atom, from antiferromagnetic bcc Cr (space group Im-3m) and black P (space group Cmce; measured enthalpies usually start from red P or else from white P, which lies higher).", "Magnetism: undecided, since the lowest states are too close to rank with confidence. The results here are for one of them, which is antiferromagnetic, with no net moment. Spins are opposed in all of the Cr–Cr pairs at 3.18 Å. The spins form alternating (001) layers, 2.7 Å apart. The moments within atomic spheres, whose radii are about 0.4 of each atom's shortest bond and so grow with it, are Cr ±0.58 μB. DFT often gives a metal weak moments that the real one lacks, so these may not be real.", "This is the lowest state found from 17 collinear starts. On the structure relaxed from parallel spins, rougher runs with fewer k-points give the states these energies in meV per Cr, by the share of Cr–Cr pairs that are opposed: this order (all at 3.15 Å and all at 5.15 Å), −2.0; all at 3.15 Å and half at 5.15 Å (0.4 μB on Cr), −2.0; all at 3.15 Å and 1/4 at 5.15 Å (0.4 μB on Cr), −1.5; no moments, 0. With each relaxed and with the full k-points, this state lies 3.0 meV per Cr below the state without moments.", "Band gap (BEEF-vdW): none, as the valence and conduction bands overlap, by at least 0.20 eV. The density of states at the Fermi level, averaged over about 0.1 eV, is 0.18 per eV per atom."]}, "run_times": {"this_calculation": ["VASP, BEEF-vdW single point, 14 runs (10 atoms): from 43 s (36 k-points, spin-polarised, light settings) to 61 min (160 k-points, spin-polarised, light settings) on 16 vCPUs, summing to 3.3 h.", "VASP, BEEF-vdW single point, 12 runs (20 atoms, spin-polarised): from 2.9 min (90 k-points, light settings) to 16 min (80 k-points, light settings) on 32 vCPUs, summing to 79 min.", "The learned potential PET-OMat, finite-difference Hessian to precondition DFT's relaxation, 7 runs: from 8 s (10 atoms) to 12 s (20 atoms) on 4 vCPUs (AMD EPYC), summing to 76 s.", "VASP, BEEF-vdW relaxation, 5 runs (10 atoms): from 4.1 min (180 k-points, 3 steps) to 20 min (120 k-points, spin-polarised, 8 steps) on 16 vCPUs, summing to 60 min.", "VASP, BEEF-vdW relaxation, 2 runs (20 atoms, 60 k-points, spin-polarised, 8 steps): 30 to 32 min each on 32 vCPUs (AMD EPYC).", "VASP, BEEF-vdW single point with band energies (10 atoms, 360 k-points, bands at 1,125 k-points, spin-polarised): 18 min on 16 vCPUs (Intel Xeon).", "Together these used 149 vCPU-hours."]}}